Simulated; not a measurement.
{"formula": "RuTe2", "space_group": "Pa-3", "property": "point defect", "of": {"defect": "F on Te's site"}, "method": {"name": "HSE06 supercell at one k-point, with the atoms held where r²SCAN left them after a search in PBEsol, and corrected for its size", "program": "VASP 6.6.1, with our DFT code for the band gap and the permittivities, and pydefect 0.10.1 for the correction"}, "notes": ["Charges from +1 to −1 were calculated, in a supercell of 48 atoms whose images lie 11.2 Å apart. There, at one mean-value k-point, away from Γ, VASP relaxed 13 defect structures with PBEsol, and then, with r²SCAN, the best at each charge that the defect held. A relaxation stops, often at its first step in the second functional, once it is predicted to gain under 4 meV more in the first or 8 meV in the second, and that gain is counted. One that runs out of steps may have up to 50 meV left. The size correction (after Kumagai and Oba) uses a static permittivity of 23, from our DFT code's perturbation theory with r²SCAN. That functional gives this crystal a direct gap of only 0.51 eV, so the permittivity is a rough one, from a coarse k-mesh that avoids the points of high symmetry.", "Only the nearest neighbours are listed, so longer bonds may be left out.", "A shallow level's depth isn't the hybrid's own, since the model takes its mass and permittivity from the study in r²SCAN.", "The remaining notes are on the crystal's structure and ground state.", "A real form can lie above another if it is made at high pressure or temperature. DFT can also misrank two forms, as r²SCAN puts rutile above anatase, and hcp Co above bcc."], "caution": "The crystal's structure or ground state is in some doubt; see the notes after the results.", "structure": {"cell": {"a": 6.442}, "sites": [["Ru", "4a", 0, 0, 0], ["Te", "8c", 0.3734, 0.3734, 0.3734]], "relaxed_in": "r²SCAN", "starting_structure": "a measured one from the Crystallography Open Database"}, "values": {"host_band_gap_eV": 0.74, "stable_charges": [1, 0], "transition_levels": [{"charges": "+1/0", "above_valence_band_eV": 0.74, "below_conduction_band_eV": 0.0, "kind": "shallow donor"}]}, "ground_state": {"method": "r²SCAN", "program": "our DFT code", "energy_above_hull_meV_per_atom": 11, "magnetic_order": "none"}, "notes_on_the_results": {"notes": ["VASP then ran HSE06 on two of the defect's structures and on the perfect cell, with the atoms held. Those are the states that were stable in r²SCAN or might become so, and the hybrid hasn't tested any other charge. The valence-band top is the perfect cell's highest level, moved by r²SCAN's step from its k-point to the true top, and the gap of 0.7 eV is HSE06's by our DFT code. These values leave out spin–orbit coupling, which narrows the ground state's gap by 0.02 eV.", "As the Fermi level rises through the gap, the defect's charge goes from +1 to 0. (+1/0) is shallow: no deeper state of its electron was found, and a hydrogen-like model with a calculated band mass of 0.28 free-electron masses binds it by under 0.01 eV. No negative state was found to be stable in the gap.", "Counting from the valence-band top, the study from r²SCAN's energies, in the same gap, has (+1/0) shallow, under 0.01 eV from the conduction-band bottom by a hydrogen-like model.", "At a charge of +1, it has 2 Ru at 2.49 to 2.65 Å and 1 Te at 2.62 Å, where Te had 3 Ru at 2.67 Å and 1 Te at 2.82 Å (of which 1 Ru is now 3.17 Å away), and lies 0.4 Å off the site.", "This method can miss carriers that trap themselves on low-spin Co in its oxides, so it may miss one on Ru here, and a shallow level may in truth be deep. At a charge of −1 the extra electrons spread widely from each of the search's usual starting structures that settled in PBEsol, whose conduction band lies too low. So four distorted starting structures were relaxed again at a k-point where that band lies 0.76 eV higher. The lowest structure that kept those electrons localised wasn't the best at that charge back at the usual k-point. A DX centre isn't ruled out.", "The remaining notes are on the crystal's structure and ground state.", "The crystal lies 11 meV per atom above another structure of this formula, a measured one (COD 1528256) in space group Pnnm.", "In r²SCAN, a gap as narrow as this crystal's is often half the real one, or less."], "on_the_method": {"known_error": "Twenty donors' levels were 0.13 eV from measured ones on average, but the eight deeper than 0.1 eV were 0.3 off and the worst 1.2."}}, "run_times": {"this_property": ["Our DFT code, r²SCAN single point (12 atoms, 32 k-points): 6 s on 4 vCPUs (AMD EPYC).", "Our DFT code, HSE06 single point with band energies (12 atoms, 54 k-points, bands at 2 k-points): 60 s on 16 vCPUs (AMD EPYC).", "Our DFT code, HSE06 single point (12 atoms, 54 k-points): 33 s on 16 vCPUs (AMD EPYC).", "Our DFT code, r²SCAN single point with band energies (12 atoms, 5×5×5 k-mesh, bands at 4 k-points): 8 s on 4 vCPUs (AMD EPYC).", "Our DFT code, r²SCAN DFPT permittivity and Born charges with their ground state (12 atoms, 32 k-points): 7.3 min on 4 vCPUs (AMD EPYC).", "Our DFT code, r²SCAN DFPT Γ-point phonons with their ground state (12 atoms, 32 k-points): 5.4 min on 16 vCPUs (AMD EPYC).", "pydefect, finite-size charge corrections, 14 runs: 2 to 4 s each on 4 vCPUs, summing to 30 s.", "Its runs, timed or not, include those on the perfect crystal, and the semilocal search for the defect's structures."]}}